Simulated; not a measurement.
{"formula": "Ca(H2SO4)2(HSO4)2", "space_group": "P-1", "property": "electric field gradients and quadrupole couplings", "method": {"name": "r²SCAN+rVV10", "program": "dft", "known_error": "In our tests on 74 crystals, 83 quadrupole couplings of various elements lay typically 10% from the measured ones, and within 25% four times in five, though small ones can be far off."}, "notes": ["The gradients are for atoms at rest. Vzz is the tensor's principal value of largest size. A coupling is the size of eQVzz/h, for the isotope's tabulated quadrupole moment Q (Stone, IAEA, INDC(NDS)-0833, 2021). A site's number counts its element's sites in the structure's order.", "Our tests had no ²H. Where water or a CH₃, NH₃ or NH₄ group turns, a measured coupling is an average, and can be far smaller.", "The remaining notes are on the crystal's structure and ground state.", "The gap in r²SCAN+rVV10 is typically 20 to 30% too narrow, by our tests."], "caution": "Some of these results are doubtful; see the notes after them.", "values": {"sites": {"Ca": {"Vzz_1e21_V_per_m2": 1.81, "asymmetry": 0.03, "isotope": "43Ca", "quadrupole_coupling_size_MHz": 1.79, "highest_NQR_line_MHz": 0.382}, "H1": {"Vzz_1e21_V_per_m2": 2.97, "asymmetry": 0.15, "isotope": "2H", "quadrupole_coupling_size_MHz": 0.205, "highest_NQR_line_MHz": 0.161}, "H2": {"Vzz_1e21_V_per_m2": 2.24, "asymmetry": 0.15, "isotope": "2H", "quadrupole_coupling_size_MHz": 0.155, "highest_NQR_line_MHz": 0.122}, "H3": {"Vzz_1e21_V_per_m2": 2.46, "asymmetry": 0.16, "isotope": "2H", "quadrupole_coupling_size_MHz": 0.17, "highest_NQR_line_MHz": 0.135}, "S1": {"Vzz_1e21_V_per_m2": 4.3, "asymmetry": 0.98, "isotope": "33S", "quadrupole_coupling_size_MHz": 7.21, "highest_NQR_line_MHz": 4.14}, "S2": {"Vzz_1e21_V_per_m2": 3.72, "asymmetry": 0.42, "isotope": "33S", "quadrupole_coupling_size_MHz": 6.24, "highest_NQR_line_MHz": 3.21}, "O1": {"Vzz_1e21_V_per_m2": 13.0, "asymmetry": 0.04, "Vzz_axis": "towards a neighbouring S", "isotope": "17O", "quadrupole_coupling_size_MHz": 8.02, "highest_NQR_line_MHz": 2.41}, "O2": {"Vzz_1e21_V_per_m2": 15.0, "asymmetry": 0.7, "Vzz_axis": "at 48° to the line to its nearest atom, an H", "isotope": "17O", "quadrupole_coupling_size_MHz": 9.3, "highest_NQR_line_MHz": 2.59}, "O3": {"Vzz_1e21_V_per_m2": 14.9, "asymmetry": 0.79, "Vzz_axis": "at 49° to the line to its nearest atom, an H", "isotope": "17O", "quadrupole_coupling_size_MHz": 9.23, "highest_NQR_line_MHz": 2.53}, "O4": {"Vzz_1e21_V_per_m2": 12.8, "asymmetry": 0.13, "Vzz_axis": "towards a neighbouring S", "isotope": "17O", "quadrupole_coupling_size_MHz": 7.92, "highest_NQR_line_MHz": 2.37}, "O5": {"Vzz_1e21_V_per_m2": 13.0, "asymmetry": 0.04, "Vzz_axis": "towards a neighbouring S", "isotope": "17O", "quadrupole_coupling_size_MHz": 8.04, "highest_NQR_line_MHz": 2.41}, "O6": {"Vzz_1e21_V_per_m2": 13.2, "asymmetry": 0.1, "Vzz_axis": "towards a neighbouring S", "isotope": "17O", "quadrupole_coupling_size_MHz": 8.15, "highest_NQR_line_MHz": 2.44}, "O7": {"Vzz_1e21_V_per_m2": 15.0, "asymmetry": 0.94, "Vzz_axis": "at 49° to the line to its nearest atom, an H", "isotope": "17O", "quadrupole_coupling_size_MHz": 9.27, "highest_NQR_line_MHz": 2.47}, "O8": {"Vzz_1e21_V_per_m2": 13.7, "asymmetry": 0.27, "Vzz_axis": "towards a neighbouring S", "isotope": "17O", "quadrupole_coupling_size_MHz": 8.45, "highest_NQR_line_MHz": 2.5}}}, "structure": {"cell": {"a": 5.262, "b": 7.854, "c": 8.13, "alpha": 88.18, "beta": 73.66, "gamma": 78.32}, "sites": [["Ca", "1a", 0, 0, 0], ["H", "2i", 0.2522, 0.0333, 0.4141], ["H", "2i", 0.2896, 0.4723, 0.6553], ["H", "2i", 0.3273, 0.5304, 0.1911], ["S", "2i", 0.0806, 0.3398, 0.26], ["S", "2i", 0.4697, 0.8205, 0.2481], ["O", "2i", 0.0325, 0.754, 0.8418], ["O", "2i", 0.1468, 0.5452, 0.6054], ["O", "2i", 0.2266, 0.464, 0.1349], ["O", "2i", 0.2594, 0.2406, 0.3489], ["O", "2i", 0.2732, 0.1276, 0.7744], ["O", "2i", 0.3482, 0.8738, 0.1101], ["O", "2i", 0.273, 0.9045, 0.4202], ["O", "2i", 0.4896, 0.6325, 0.2758]], "relaxed_in": "r²SCAN+rVV10", "starting_structure": "a calculated one from the Materials Project"}, "ground_state": {"method": "r²SCAN+rVV10", "program": "dft", "energy_above_hull_meV_per_atom": 4, "magnetic_order": "none"}, "notes_on_the_results": {"notes": ["By Löwdin's projections, O2's p orbital along the axis of Vzz holds 1.38 electrons, and the two across it 1.79 each on average; O3's p orbital along the axis of Vzz holds 1.38 electrons, and the two across it 1.79 each on average; O7's p orbital along the axis of Vzz holds 1.38 electrons, and the two across it 1.79 each on average. These counts move charge from anions to cations, so they compare only between sites with like neighbours, and to about 0.03 electron. In our tests such counts followed large changes of a gradient, but not always those of about 10%.", "Where the asymmetry is near 1, Vzz's sign and axis say little.", "The remaining notes are on the crystal's structure and ground state.", "Learned potentials relaxed some other structures of this formula and put them higher, and DFT didn't calculate them, so one may still be lower."]}, "run_times": {"this_property": ["r²SCAN+rVV10 single point with electric field gradients (27 atoms, 144 k-points): 18 s on 16 vCPUs (AMD EPYC).", "r²SCAN+rVV10 single point (27 atoms, 144 k-points): 26 s on 16 vCPUs (AMD EPYC).", "Together these used 12 vCPU-minutes."]}}